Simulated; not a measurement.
{"formula": "BeSiSb2", "space_group": "I-42d", "property": "quasiparticle band gap", "method": {"name": "G₀W₀ from r²SCAN, without phonons or spin–orbit coupling, but for the values that name the coupling", "program": "dft", "known_error": "In our tests on 16 semiconductors with heavy atoms, none an oxide, G₀W₀ from r²SCAN missed the measured band gap by 0.2 eV on average without spin–orbit coupling, and by 0.13 with it."}, "notes": ["For the gap with spin–orbit coupling, each band edge is moved as the coupling moves it in r²SCAN.", "The DFT code gives the quasiparticle levels, and our own scripts extrapolate them in plane waves and k-points and interpolate them onto a denser mesh of k-points.", "Coordinates of k are in the reciprocal axes of the conventional cell."], "caution": "Some of these results are doubtful; see the notes after them.", "values": {"band_gap_eV": 1.11, "gap_type": "indirect", "valence_top_at": "Γ", "conduction_bottom_at": "zone-boundary point k = (0, 0, 1)", "least_direct_gap_eV": 1.5, "least_direct_gap_at": "near k = (0.02, 0, 0.1)", "numerical_error_eV": 0.06, "quasiparticle_weight_at_valence_top": 0.78, "quasiparticle_weight_at_conduction_bottom": 0.79, "gap_between_the_same_states_in_r²SCAN_eV": 0.63, "gap_between_the_same_states_with_bare_exchange_eV": 5.0, "band_gap_with_spin_orbit_eV": 0.92, "conduction_bottom_with_spin_orbit_at": "near k = (0, 0, 0.92)", "least_direct_gap_with_spin_orbit_eV": 1.31}, "structure": {"cell": {"a": 5.795, "c": 11.588}, "sites": [["Be", "4a", 0, 0, 0], ["Si", "4b", 0, 0, 0.5], ["Sb", "8d", 0.2283, 0.25, 0.125]], "relaxed_in": "r²SCAN+rVV10", "starting_structure": "a calculated one from the Alexandria database"}, "ground_state": {"method": "r²SCAN+rVV10", "program": "dft", "energy_above_hull_meV_per_atom": 39, "band_gap_eV": 0.58, "band_gap_with_spin_orbit_eV": 0.4, "magnetic_order": "none"}, "notes_on_the_results": {"notes": ["Those differ slightly, which adds to the error of any difference between the runs, and can by itself fail a check.", "G₀W₀ starts from r²SCAN without rVV10, whose gap on this structure is 0.61 eV.", "On 64 k-points, with the screening and the empty bands cut off at 100 eV, G₀W₀'s gap is an unconverged 0.97 eV. Extrapolating the mesh, from 32 and 64 points, changes that by +0.01 eV. Extrapolating the basis, by runs with harder PAW files and cutoffs of up to 260 eV on a coarser mesh, and by a remainder that is fitted to higher cutoffs in small cells, changes it by +0.13 eV. The numerical error is about ±0.06 eV, mostly from the basis."]}, "run_times": {"this_property": ["G₀W₀@r²SCAN quasiparticle energies with their ground state, 2 runs (8 atoms, 478 bands, 100 eV screening cutoff): 8 s (4 k-points) and 39 s (32 k-points) on 4 vCPUs (AMD EPYC).", "G₀W₀@r²SCAN quasiparticle energies with their ground state (8 atoms, 4×4×4 k-mesh, 478 bands, 100 eV screening cutoff): 25 s on 16 vCPUs (AMD EPYC).", "G₀W₀@r²SCAN quasiparticle energies with their ground state, 2 runs (8 atoms, 4 k-points): 80 s (525 bands, 105 eV screening cutoff) and 2.7 min (986 bands, 165 eV screening cutoff) on 4 vCPUs (AMD EPYC).", "G₀W₀@r²SCAN quasiparticle energies with their ground state (8 atoms, 4 k-points, 1,902 bands, 260 eV screening cutoff): 4.3 min on 16 vCPUs (AMD EPYC).", "r²SCAN+rVV10 single point with band energies, 2 runs (8 atoms, 147 k-points): 6 s (bands at 10 k-points) and 9 s (bands at 2 k-points) on 4 vCPUs (AMD EPYC).", "r²SCAN single point, 2 runs (8 atoms): 6 s (75 k-points) and 8 s (200 k-points) on 4 vCPUs (AMD EPYC).", "r²SCAN single point with band energies, 3 runs (8 atoms, 147 k-points): from 8 s (bands at 6 k-points) to 13 s (bands at 70 k-points) on 4 vCPUs (AMD EPYC), summing to 29 s.", "r²SCAN+SOC single point with band energies (8 atoms, 75 k-points, with a search for the band edges over many further k-points): 10 s on 16 vCPUs (AMD EPYC).", "r²SCAN single point with band energies (8 atoms, 147 k-points, bands at 2 k-points): 7 s on 4 vCPUs (AMD EPYC).", "Together these used 1.7 vCPU-hours."]}}